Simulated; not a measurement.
{"step": "(CH3)2NNH2* → CH3N(CH2)NH2* + H*", "covered_by": "Cl*, 8 in the cell, or 7.8 a nm²", "face": "Ir(111)", "about": "Part of a network of reactions for the thermal atomic layer deposition of Ir on itself. The slab was cut from the crystal at rev-vdW-DF2's lattice (a = 3.859 Å), and is 11.1 Å thick, with its lowest 67% of atoms held. In rev-vdW-DF2's tests of this slab with Cl, CO and an adatom, a finer k-mesh than the energies' moved an energy of adsorption by up to 0.02 eV (1.0%), a wider cell (where the site was the same) by 0.05 eV (2.3%), and more held layers by 0.06 eV (2.9%), where the percentages are of those energies' mean size.", "method": "Plane-wave PAW DFT in our DFT code. rev-vdW-DF2 made the structures and vibrations, from starts that learned potentials proposed, and r²SCAN+rVV10, optB88-vdW and RPBE are single points on those structures. optB88-vdW is close kin to rev-vdW-DF2, so their agreement shows little. RPBE has no dispersion, so it binds large fragments too weakly, to the slab and to each other. A star marks what is adsorbed. Energies are electronic, with no zero-point energy unless they say so. PET-MAD ran with D3 dispersion. The slab is Ir96, with its lowest 64 atoms held, in a cell of 1.03 nm² by 30 Å, with a dipole correction. Its k-mesh is 2×2 shifted for structures and 3×3 shifted for energies, which are extrapolated from a Gaussian smearing of 0.2 eV. Each energy had a search for lower electronic states. rev-vdW-DF2's also tested for a magnet, and the other methods have spin only where it found one. In a bond or a structure the slab's atoms are marked (s) and the layer's (l), and z is from the slab's highest atom under the layer alone. Atoms count as bonded within 1.22 times the sum of their covalent radii plus 0.1 Å, and hollows of different stacking aren't told apart. Wavenumbers are with the slab held still, so by the reduced mass the stretch of a bond to one of its atoms is too low, by up to about half where that atom is much the lighter. The layer is held still too, so the stretch of a heavy atom's bond to one of its light atoms can be several times too low. The layer's copies are spectators, and whatever the equation names is added to them. Every structure has that same count, which stay whole on the slab but are arranged anew, and its energy is taken against the layer alone, as its own search arranged it, which needn't be the lowest way. What is added can squeeze the spectators into the rest of a small cell, which can cost more than on a wide face at this coverage. Only a metal atom that is added, bare or in a complex, may bond to spectators, and not if one of its ligands is their like. Any other bond to one counts as another species, and so as another step. Whether such a layer would form, or last at a process's temperature, isn't tested here. Each reactant and product is at its lowest found, in a cell of its own with the whole layer.", "the_layer_alone_in_rev-vdW-DF2": {"copies_by_their_bonds": {"Cl to 1 Ir": 4, "Cl to 3 Ir": 4}}, "search": "The learned potential PET-MAD began 18 scans and 40 guesses with the bonds half made, tried tops in 64 further arrangements of the spectators, and refined the lowest. DFT tried 3 of its lowest paths, and a lower one may exist. Moves between sites, of the spectators too, are taken to be faster than the step.", "known_errors": ["Against 15 barriers of small molecules on Ru, Rh, Ir and NiAl, derived from measurements (three are those of functionals that match molecular beams, one of them RPBE), the mean absolute error was 0.41 eV (46% of the mean size) in rev-vdW-DF2, 0.50 (55%) in r²SCAN+rVV10, 0.35 (39%) in optB88-vdW and 0.16 (18%) in RPBE. On average rev-vdW-DF2 put the 7 from the gas 0.56 eV (77%) too low, the 5 splittings on the surface 0.29 eV (31%) too low and the 3 recombinations 0.28 eV (22%) too high. In rev-vdW-DF2, 29 differences between them of over 0.2 eV (0.87 on average) were 58% off, and 86% had the right sign. So rev-vdW-DF2 missed our pass mark (0.2 eV and 25%, with differences under 50% off and 85% right in sign). RPBE met it. Trends between faces are barely tested. No measured case had a halogen, a precursor or a large ligand, or was on Mo or a silicide.", "That check is of clean faces. Among spectators only two values were checked, water's binding among O on Ru and CO's barrier to burning among O on Rh (with 0.44 of a layer, against the measured 0.5), and the mean absolute error was 0.18 eV (20% of the mean size) in rev-vdW-DF2, 0.33 (37%) in r²SCAN+rVV10, 0.18 (21%) in optB88-vdW and 0.27 (30%) in RPBE. These are too few for a pass.", "A lower arrangement may exist. A fragment that is no step's reactant has seldom had such a start.", "Of 161 random states and tops on covered faces, a search twice as long from another seed found one lower by over 0.1 eV for 29 (18%), by 1.12 eV at most, and only a higher one for 25. It found one for 1 of the 2 that had none.", "In 14 random cases with no spin in the narrower cells, VASP's r²SCAN+rVV10 gave the saddles' heights over their two ends within 0.008 eV of this program's on average (1.0% of their mean size), and 0.04 eV at worst."], "outcome": "The top is a saddle that was converged on DFT's forces, with a negative curvature along its mode. DFT relaxations from its two sides gave the structures before and after it. Those could stop at 0.05 eV/Å, so either may be a shelf and no true minimum.", "top_above_the_reactants_eV": {"covered": {"rev-vdW-DF2": 0.84, "r²SCAN+rVV10": 0.8, "optB88-vdW": 0.96, "RPBE": 0.94, "range": "0.16 eV, 18% of their mean size (0.16 eV without RPBE)"}, "clean": {"rev-vdW-DF2": 0.74, "r²SCAN+rVV10": 0.77, "optB88-vdW": 0.8, "RPBE": 0.68}}, "top_above_the_free_molecule_eV": {"covered": {"rev-vdW-DF2": -0.52, "r²SCAN+rVV10": -0.8, "optB88-vdW": -0.46, "RPBE": 1.57, "range": "2.37 eV, 283% of their mean size (0.34 eV without RPBE)", "signs": "differ, but only by RPBE's"}, "clean": {"rev-vdW-DF2": -1.11, "r²SCAN+rVV10": -1.43, "optB88-vdW": -1.03, "RPBE": 0.22}}, "rise_of_the_top_from_the_clean_face_eV": {"rev-vdW-DF2": 0.59, "r²SCAN+rVV10": 0.63, "optB88-vdW": 0.57, "RPBE": 1.36, "range": "0.79 eV, 100% of their mean size (0.06 eV without RPBE)", "signs": "agree"}, "rates": {"about": "By transition-state theory, at kT/h over the highest in free energy of the top and the two sides, with no tunnelling, diffusion or count of equivalent paths. Where two fragments meet, a constant is per site, and is to be multiplied by both coverages. The adsorbate's atoms vibrate harmonically on a rigid slab, with imaginary modes and those under 50 cm⁻¹ raised to that, which understates the entropy of what is loosely bound. They leave out the layer's own vibrations and the entropy of its arrangements. The products apart have no energy here, so no rise to them is counted.", "°C": [200, 300, 400], "forward": {"rev-vdW-DF2_zero_point_change_to_the_top_eV": -0.14, "rev-vdW-DF2_prefactor_over_the_top_at_300_°C_per_s": "5.5e+12", "log10_rate_constant_per_s": {"rev-vdW-DF2": [5.3, 6.6, 7.6], "r²SCAN+rVV10": [5.6, 6.9, 7.8], "optB88-vdW": [3.9, 5.5, 6.6], "RPBE": [4.2, 5.7, 6.8], "range": [1.7, 1.4, 1.2], "range_without_RPBE": [1.7, 1.4, 1.2]}}, "from_the_gas": {"about": "Of an ideal gas that is trapped at every collision, and then either leaves or takes this step, on 15 sites a nm². It assumes a free way to where the path begins, which may be a ready hole in the layer, so the real chance may be orders of magnitude lower.", "collisions_per_site_and_s_at_10_Pa": [10000.0, 9500.0, 8700.0], "log10_chance_per_collision_if_the_way_in_is_free": {"rev-vdW-DF2": [-0.8, -1.6, -2.3], "r²SCAN+rVV10": [0.0, -0.1, -0.4], "optB88-vdW": [-1.3, -2.1, -2.7], "RPBE": [-23.0, -20.0, -17.9], "range": [23.0, 19.9, 17.5], "range_without_RPBE": [1.3, 2.0, 2.3]}}}, "in_rev-vdW-DF2": {"apart": {"(CH3)2NNH2*": "N to 1 Ir (×2)", "H*": "H to 1 Ir"}, "along_the_path": {"before": {"eV_against_the_top_on_the_structures_mesh": -0.84, "parting_C6–H9_Å": 1.1, "bonded": "N to 1 Ir (×2)"}, "top": {"eV_against_the_top_on_the_structures_mesh": 0.0, "parting_C6–H9_Å": 1.43, "bonded": "N to 1 Ir (×2); C to 1 Ir; H to 1 Ir"}, "after": {"eV_against_the_top_on_the_structures_mesh": -0.55, "parting_C6–H9_Å": 2.37, "bonded": "N to 1 Ir (×2); C to 1 Ir; H to 2 Ir"}}, "at_the_top": {"bonds_to_the_slab_Å": {"N5–Ir(s)": [2.3], "C6–Ir(s)": [2.27], "H9–Ir(s)": [1.64], "N10–Ir(s)": [2.06]}, "own_bonds_Å": {"C1–N5": 1.49, "N5–C6": 1.48, "N5–N10": 1.47}, "bader_charge_e": 0.44, "bader_charges_e": {"C1": 0.26, "N5": -0.62, "C6": 0.17, "N10": -0.69}, "work_function_eV": {"the_layer_alone": 6.01, "with_it": 5.11}, "wavenumbers_cm-1": "684i 143 186 250 271 295 340 373 384 498 611 662 777 801 868 929 995 1098 1122 1176 1220 1237 1298 1380 1396 1421 1439 1511 2041 2872 2873 2931 3019 3081 3088 3158", "to_the_nearest_spectators_Å": ["H11–Cl(l) 2.03", "H12–Cl(l) 2.06", "H3–Cl(l) 2.38"], "structure_Å": "C1 0.00 0.00 3.35; H2 0.95 0.51 3.17; H3 0.19 -1.05 3.60; H4 -0.56 0.49 4.17; N5 -0.82 0.05 2.11; C6 -2.04 -0.77 2.21; H7 -2.62 -0.45 3.11; H8 -1.77 -1.82 2.33; H9 -3.31 -0.48 1.61; N10 -1.27 1.44 1.93; H11 -2.20 1.59 2.40; H12 -0.56 2.07 2.35; Ir(s) -0.08 -0.50 0.01; Ir(s) -2.78 -0.59 0.07; Ir(s) -1.44 1.81 -0.09; Cl(l) -4.22 1.72 2.37; Cl(l) 1.03 3.32 1.93; Cl(l) 1.23 -2.76 2.31"}}, "notes": ["In RPBE the reactant lies above the free molecule at this structure, so barriers and rates from that state mean little there."], "doubts": ["The barrier to getting through the layer from the gas has no estimate here, and may be what limits this step."], "run_times": ["a search for a fragment's layers with the learned potential PET-MAD (112 atoms): 2,053 s on 16 vCPUs (AMD EPYC).", "anneals by molecular dynamics, and relaxations with a learned potential, and not DFT (104 atoms): 101 s on one shared H100.", "relaxations with a learned potential, and not DFT (104 atoms): 1 s on one shared H100.", "rev-vdW-DF2 relaxation of a slab in our DFT code, 5 runs (104 atoms): 65 to 223 s each on 16 vCPUs (AMD EPYC).", "rev-vdW-DF2 single point on a slab in our DFT code, with a search for lower electronic states, 4 runs (104 to 116 atoms): 75 to 780 s each on 16 vCPUs (AMD EPYC).", "a search for a fragment's poses with the learned potential PET-MAD (108 atoms): 702 s on 16 vCPUs (AMD EPYC).", "a search for a step's saddles with the learned potential PET-MAD, 2 runs (108 to 116 atoms): 642 to 1,518 s each on 16 vCPUs (AMD EPYC, Intel Xeon).", "a search for a fragment's poses among spectators with the learned potential PET-MAD (116 atoms): 428 s on 16 vCPUs (Intel Xeon).", "rev-vdW-DF2 search for a saddle and its ends in our DFT code, with the learned potential PET-MAD choosing the steps (116 atoms): 1,388 s on 16 vCPUs (AMD EPYC).", "r²SCAN+rVV10 single point on a slab in our DFT code, with a search for lower electronic states, 2 runs (104 to 116 atoms): 359 to 457 s each on 16 vCPUs (AMD EPYC, Intel Xeon).", "optB88-vdW single point on a slab in our DFT code, with a search for lower electronic states, 2 runs (104 to 116 atoms): 101 to 178 s each on 16 vCPUs (AMD EPYC, Intel Xeon).", "RPBE single point on a slab in our DFT code, with a search for lower electronic states, 2 runs (104 to 116 atoms): 64 to 127 s each on 16 vCPUs (AMD EPYC, Intel Xeon).", "rev-vdW-DF2 force constants of an adsorbate by finite differences in our DFT code, 2 runs (116 atoms): 929 to 1,132 s each on 16 vCPUs (AMD EPYC)."]}